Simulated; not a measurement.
{"formula": "Ba2GeTeSe5", "space_group": "Cmc2_1", "property": "electric field gradients and quadrupole couplings", "method": {"name": "r²SCAN+rVV10", "program": "dft", "known_error": "In our tests on 74 crystals, 83 quadrupole couplings of various elements lay typically 10% from the measured ones, and within 25% four times in five, though small ones can be far off."}, "notes": ["The gradients are for atoms at rest. Vzz is the tensor's principal value of largest size. A coupling is the size of eQVzz/h, for the isotope's tabulated quadrupole moment Q (Stone, IAEA, INDC(NDS)-0833, 2021). A site's number counts its element's sites in the structure's order.", "Spin–orbit coupling is left out, which can move the gradients at and beside Te. In our tests it moved some heavy elements' by next to nothing, and Bi's in Bi₂Se₃ by over half."], "structure": {"cell": {"a": 4.671, "b": 17.903, "c": 12.909}, "sites": [["Ba", "4a", 0, 0.1058, 0], ["Ba", "4a", 0, 0.1359, 0.3617], ["Ge", "4a", 0, 0.4454, 0.2716], ["Te", "4a", 0, 0.2107, 0.6462], ["Se", "4a", 0, 0.0302, 0.6959], ["Se", "4a", 0, 0.2919, 0.0446], ["Se", "4a", 0, 0.3221, 0.346], ["Se", "4a", 0, 0.3527, 0.6789], ["Se", "4a", 0, 0.4828, 0.9291]], "relaxed_in": "r²SCAN+rVV10", "starting_structure": "a calculated one from the Alexandria database"}, "values": {"sites": {"Ba1": {"Vzz_1e21_V_per_m2": 4.32, "asymmetry": 0.67, "Vzz_axis": "at 61° to its shortest bond (to Se)", "isotope": "137Ba", "quadrupole_coupling_size_MHz": 24.7, "highest_NQR_line_MHz": 13.2}, "Ba2": {"Vzz_1e21_V_per_m2": 4.74, "asymmetry": 0.54, "Vzz_axis": "at 87° to its shortest bond (to Se)", "isotope": "137Ba", "quadrupole_coupling_size_MHz": 27.1, "highest_NQR_line_MHz": 14.2}, "Ge": {"Vzz_1e21_V_per_m2": 6.18, "asymmetry": 0.57, "isotope": "73Ge", "quadrupole_coupling_size_MHz": 29.3, "highest_NQR_line_MHz": 4.75}, "Te": {"Vzz_1e21_V_per_m2": -61.3, "asymmetry": 0.12}, "Se1": {"Vzz_1e21_V_per_m2": 39.8, "asymmetry": 0.17}, "Se2": {"Vzz_1e21_V_per_m2": 43.5, "asymmetry": 0.61}, "Se3": {"Vzz_1e21_V_per_m2": 29.3, "asymmetry": 0.12}, "Se4": {"Vzz_1e21_V_per_m2": 42.7, "asymmetry": 0.08}, "Se5": {"Vzz_1e21_V_per_m2": 28.5, "asymmetry": 0.1}}}, "ground_state": {"method": "r²SCAN+rVV10", "program": "dft", "energy_above_hull_meV_per_atom": 87, "magnetic_order": "none"}, "notes_on_the_results": {"notes": ["At Ge, Te, Se1, Se2, Se3, Se4 and Se5, a coarser mesh of k-points may change the gradient by up to a quarter, or by 0.04 × 10²¹ V/m² where it is small."]}, "run_times": {"this_property": ["r²SCAN+rVV10 single point with electric field gradients, 2 runs (18 atoms): 42 s (180 k-points) and 61 s (432 k-points) on 16 vCPUs (AMD EPYC)."]}}